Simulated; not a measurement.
{"formula": "EuZnAsF", "space_group": "P4/nmm", "property": "band gap", "method": {"name": "HSE06, without phonons or spin–orbit coupling", "program": "our DFT code", "known_error": "In our tests on three rock-salt chalcogenides of divalent europium, HSE06's gap was 1 to 1.5 eV narrower than the measured one, and we have no test on its other compounds."}, "notes": ["Whether the gap is direct is judged in the zone of the magnetic cell, which is twice as large as the crystal's primitive cell and folds its bands.", "With divalent europium this gap depends on the code: VASP's is usually about 0.3 eV narrower than our DFT code's.", "HSE06 with spin–orbit coupling isn't set up here for magnets.", "The remaining notes are on the crystal's structure and ground state.", "r²SCAN can make the volume of a compound of divalent Eu 5% too small.", "r²SCAN puts europium's filled 4f states too high, so the real gap may be much wider than r²SCAN's.", "r²SCAN can choose the wrong magnetic order, or give one to a crystal that really has none."], "caution": "The crystal's structure or ground state is in some doubt; see the notes after the results.", "values": {"band_gap_eV": 1.34, "gap_type": "direct", "least_direct_gap_eV": 1.34, "band_gap_with_spin_orbit_eV": null}, "structure": {"origin_choice": 2, "cell": {"a": 4.072, "c": 8.969}, "sites": [["Eu", "2c", 0.25, 0.25, 0.3402], ["Zn", "2a", 0.75, 0.25, 0], ["As", "2c", 0.25, 0.25, 0.8275], ["F", "2b", 0.75, 0.25, 0.5]], "relaxed_in": "r²SCAN", "starting_structure": "a calculated one from the Open Quantum Materials Database"}, "ground_state": {"method": "r²SCAN", "program": "our DFT code", "energy_above_hull_meV_per_atom": 0, "band_gap_eV": 0.25, "magnetic_order": "antiferromagnetic"}, "notes_on_the_results": {"notes": ["The remaining notes are on the crystal's structure and ground state.", "Going by its formulas, the lowest mixture of competing phases holds more trivalent Eu than the crystal does. r²SCAN binds that ion too weakly, and so puts the crystal too low against that mixture."]}, "run_times": {"this_property": ["Our DFT code, HSE06 single point with band energies (16 atoms, 32 k-points, bands at 3 k-points, spin-polarised): 59 s on 16 vCPUs (AMD EPYC)."]}}